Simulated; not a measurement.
{"formula": "SrCu3Sn4O12", "space_group": "Im-3", "property": "lattice thermal conductivity", "of": {"temperature_K": 600}, "method": {"name": "the phonons' Boltzmann equation with three-phonon, four-phonon and isotope scattering but none by spins, and wave-like tunnelling between branches, on forces from r²SCAN", "program": "The DFT code, phono3py 4.13 and FourPhonon 1.3, with our own scripts for the force constants and the isotopes' scattering", "known_error": "In our test of r²SCAN near 300 K on 44 crystals that are bonded in three dimensions, it lay typically 13% above single crystals' measured values and 50% above polycrystals', and one in ten was off by a factor of 2. None of those was a metal or a magnet, or held hydrogen. Our tests used an earlier version of our scripts."}, "notes": ["The crystal is taken as perfectly ordered, and any mixing of its elements on one kind of site, as in a solid solution, would usually lower the conductivity, and greatly if their masses differ widely.", "The conductivity is a mean over directions, for the perfect lattice as it is at 0 K, whether or not that survives to this temperature.", "The force constants were fitted to the forces in 50 randomly displaced supercells, with Born charges found by perturbation theory with PBEsol+U, on the crystal as relaxed in that, with a U of 7 eV on Cu.", "The forces are those of the ferromagnetic state that was calculated, at 0 K. Heat that the spins carry is left out, and so is their scattering of phonons. That scattering would lower the lattice's part, above all where the spins are disordered. In our test at 300 K, MnF₂, MnO and MnTe, and NiO and Fe₂O₃ with a U, came out at 0.7 to 1.4 times their measured conductivities, but Cr₂O₃ at 3.4 times.", "The strongest bonds set the cubic forces' share, which says little of a loosely held atom.", "The carriers' medians are weighted by the heat that each mode carries, and that of the free path needn't be the product of the other two. These medians follow whichever modes still carry the heat, so more scattering can raise them.", "Branches are counted from the lowest at each wavevector.", "The phonons' mesh has 343 wavevectors, and a listed mode's share of the heat is that of all its equivalent wavevectors together. The modes nearest Γ also stand for the longer waves that the mesh misses, so their shares, and those of the lowest frequencies, depend on the mesh.", "Tunnelling between branches is in the conductivity, and is left out of the shares of the heat and of the medians.", "The grains' walls are taken to scatter every phonon.", "The heat capacity and the diffusivity too are the vibrations' alone.", "Wavevectors q are in the reciprocal axes of the conventional cell.", "The values leave out spin–orbit coupling.", "The remaining notes are on the crystal's structure and ground state.", "r²SCAN can choose the wrong magnetic order, or give one to a crystal that really has none."], "caution": "The crystal's structure or ground state is in some doubt; see the notes after the results.", "values": {"conductivity_W_per_m_K": 6.7, "isotopically_pure_conductivity_W_per_m_K": 6.7, "conductivity_in_100_nm_grains_W_per_m_K": 4.7, "frequency_below_which_heat_is_carried_in_100_nm_grains_cm-1": {"50%": 90, "90%": 234}, "percent_of_heat_by_the_lowest_three_branches_in_100_nm_grains": 66, "lattice_thermal_diffusivity_mm2_per_s": 2.0, "isochoric_heat_capacity_MJ_per_m3_K": 3.39, "heat_carriers": {"median_free_path_nm": 39, "median_speed_km_per_s": 3.5, "median_lifetime_ps": 8.2, "percent_of_heat_capacity_that_carries_half_the_heat": 0.72}, "frequency_below_which_heat_is_carried_cm-1": {"50%": 69, "90%": 190}, "percent_of_heat_by_frequency_cm-1": {"0 to 50": 20, "50 to 100": 45, "100 to 150": 18, "150 to 200": 7, "200 to 250": 3, "250 to 300": 1, "over 300": 5}, "percent_of_heat_by_branch": {"1": 28, "2": 23, "3": 26, "4": 1, "5": 2, "6": 2, "7 to 60": 19}, "modes_that_carry_the_most_heat": [{"branch": 3, "at": "q = (1/7, 1/7, 0)", "equivalent_wavevectors": 12, "frequency_cm-1": 60, "speed_km_per_s": 6.7, "lifetime_ps": 18, "percent_of_heat": 14.8}, {"branch": 1, "at": "q = (1/7, 1/7, 0)", "equivalent_wavevectors": 12, "frequency_cm-1": 31, "speed_km_per_s": 3.5, "lifetime_ps": 39, "percent_of_heat": 8.9}, {"branch": 2, "at": "q = (1/7, 1/7, 0)", "equivalent_wavevectors": 12, "frequency_cm-1": 35, "speed_km_per_s": 3.9, "lifetime_ps": 27, "percent_of_heat": 7.5}, {"branch": 3, "at": "q = (2/7, 1/7, 1/7)", "equivalent_wavevectors": 24, "frequency_cm-1": 101, "speed_km_per_s": 6.1, "lifetime_ps": 6.7, "percent_of_heat": 6.9}, {"branch": 1, "at": "q = (2/7, 1/7, 1/7)", "equivalent_wavevectors": 24, "frequency_cm-1": 56, "speed_km_per_s": 3.6, "lifetime_ps": 13, "percent_of_heat": 4.6}, {"branch": 2, "at": "q = (2/7, 1/7, 1/7)", "equivalent_wavevectors": 24, "frequency_cm-1": 57, "speed_km_per_s": 3.5, "lifetime_ps": 12, "percent_of_heat": 4.0}, {"branch": 3, "at": "q = (2/7, 0, 0)", "equivalent_wavevectors": 6, "frequency_cm-1": 85, "speed_km_per_s": 6.3, "lifetime_ps": 8.2, "percent_of_heat": 2.5}, {"branch": 1, "at": "q = (2/7, 2/7, 0)", "equivalent_wavevectors": 12, "frequency_cm-1": 61, "speed_km_per_s": 3.3, "lifetime_ps": 15, "percent_of_heat": 2.0}], "heat_capacity_weighted_anharmonic_linewidth_percent_of_frequency": 2.4, "cubic_forces_at_classical_thermal_displacements_percent_of_harmonic": 22, "four_phonon_percent_of_heat_carrying_phonons_scattering": 8, "tunnelling_percent_of_conductivity": 10}, "structure": {"cell": {"a": 7.695}, "sites": [["Sr", "2a", 0, 0, 0], ["Cu", "6b", 0, 0.5, 0.5], ["Sn", "8c", 0.25, 0.25, 0.25], ["O", "24g", 0, 0.1726, 0.3097]], "relaxed_in": "r²SCAN", "starting_structure": "a calculated one from the Materials Project"}, "ground_state": {"method": "r²SCAN", "program": "dft", "energy_above_hull_meV_per_atom": 23, "magnetic_order": "ferromagnetic"}, "notes_on_the_results": {"notes": ["The isotopes' scattering is by Tamura's formula, with each atom's density of modes from our own sum over 16,666 wavevectors, in place of phono3py's widths. The Boltzmann equation's time includes two further solutions that were made as checks.", "The conductivity may not be converged, since the mesh of phonons has only 343 wavevectors.", "The conductivity would be 9% higher without four-phonon scattering, and unchanged in the relaxation-time approximation.", "Our own correction for the longest sound waves, which phono3py's mesh samples poorly, gives 15% of the conductivity.", "Tunnelling isn't calculated again for the mean values without four-phonon scattering, with one isotope of each element and in grains, but is held at 0.66 W/(m K).", "By the fitted force constants, the lowest optical mode at Γ is 119 cm⁻¹, with 38% of its kinetic energy on Sr, 33% on Cu and 22% on Sn; and the lowest mode of the waves that double the cell, at N, is 95 cm⁻¹, moving the atoms mostly across the wavevector, with 60% of its kinetic energy on Sn, 17% on O and 14% on Sr.", "A separate calculation of its harmonic spectrum, by frozen waves, found no imaginary mode at its own wavevectors.", "The remaining notes are on the crystal's structure and ground state.", "Without a U, the gap in r²SCAN of a compound with moments on an open d shell can be several times too narrow."]}, "run_times": {"this_property": ["Drawing of randomly displaced supercells: 1 s on 4 vCPUs (AMD EPYC).", "r²SCAN single point, 54 runs (spin-polarised): from 24 s (60 atoms, 9 k-points) to 1.7 min (100 atoms, 16 k-points) on 16 vCPUs (AMD EPYC), summing to 44 min.", "PBEsol+U single point, 5 runs (20 atoms, spin-polarised): from 7 s (4×4×4 k-mesh) to 51 s (6×6×6 k-mesh) on 4 vCPUs, summing to 92 s.", "PBEsol+U search for the lowest filling of the orbitals, 2 runs (20 atoms, 3×3×3 k-mesh, spin-polarised, light settings): 7 to 11 s each on 4 vCPUs (AMD EPYC).", "PBEsol+U relaxation (20 atoms, 4×4×4 k-mesh, spin-polarised, 5 steps): 46 s on 4 vCPUs (Intel Xeon).", "PBEsol+U single point with band energies (20 atoms, 6×6×6 k-mesh, bands at 22 k-points, spin-polarised): 9 s on 16 vCPUs (AMD EPYC).", "PBEsol+U single point with band energies (20 atoms, 6×6×6 k-mesh, bands at 2 k-points, spin-polarised): 17 s on 4 vCPUs (AMD EPYC).", "PBEsol+U DFPT permittivity and Born charges with their ground state (20 atoms, 4×4×4 k-mesh, 6×6×6 k-mesh for the field's response in a reduced basis, spin-polarised): 3.2 min on 16 vCPUs (AMD EPYC).", "phono3py and FourPhonon, phonon Boltzmann transport with three-phonon scattering and randomly sampled four-phonon processes, after a fit of force constants to given forces (20 atoms, 343 three-phonon q-points): 3.6 min on 16 vCPUs (AMD EPYC).", "Together these used 14 vCPU-hours."]}}